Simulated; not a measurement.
{"formula": "Co7NiSi16", "space_group": "Fm-3m", "property": "optical response and colour of a metal", "method": {"name": "r²SCAN", "program": "dft", "known_error": "In our tests on 21 metals, its reflectance near 633 nm missed the measured one by 4 percentage points in the median, but by 19 to 28 in copper, TiN and AuAl₂, and in an earlier test by 38 in VN."}, "notes": ["The spectrum is that of independent particles, without local fields or spin–orbit coupling. The free electrons' damping isn't calculated, but taken as 0.1 eV. The transitions between bands are smeared by 0.1 eV, and their lifetimes, which would smooth peaks and dips, are left out.", "A reflectance is a flat surface's at normal incidence, and the colour is that of its mirror reflection in daylight. They and ε are means over polarisations. The film is free-standing and has that mean ε, and the sunlight is AM1.5G. The sphere is far smaller than the wavelength, and a value for a range is a mean over photon energy. The dip is the lowest clear local minimum from 390 to 750 nm, and its place is only rough.", "The lowest plasmon is taken as the first energy at which ε₁ rises through zero with an ε₂ under 2, or under 5 if that zero is sharp. The strongest peak of energy loss can lie far higher. Over 8 eV ε₁ often grazes zero, so the plasmon can be many eV wide, and another zero could have counted. Its energy hasn't been tested against measurement."], "values": {"unscreened_plasma_energy_of_free_electrons_eV": 5.95, "lowest_plasmon_eV": 20.41, "interband_onset_eV": null, "reflectance_percent": {"450 nm": 37, "550 nm": 28, "633 nm": 22, "650 nm": 23}, "permittivity_at_633_nm": {"ε1": 2.4, "ε2": 4.4}, "dip_in_reflectance": {"wavelength_nm": 620, "reflectance_percent": 22}, "interband_ε2": {"0.5 eV": 38, "0.75 eV": 22, "1 eV": 7.1, "1.25 eV": 3.7, "1.5 eV": 2.7, "2 eV": 4.1, "3 eV": 13, "5 eV": 9.8}, "colour_CIELAB": {"L*": 59, "a*": -1, "b*": -13, "C*": 13}, "sunlight_absorbed_by_an_opaque_piece_percent": 43, "daylight_through_a_10_nm_film_percent": 55, "absorption_of_a_small_sphere_in_water_um2_per_um3": {"400 to 700 nm": 13, "700 to 1350 nm": 14}, "mean_interband_ε2_from_800_to_2500_nm": 13}, "structure": {"cell": {"a": 10.639}, "sites": [["Co", "4a", 0, 0, 0], ["Co", "24d", 0, 0.25, 0.25], ["Ni", "4b", 0.5, 0.5, 0.5], ["Si", "32f", 0.1248, 0.1248, 0.1248], ["Si", "32f", 0.3737, 0.3737, 0.3737]], "relaxed_in": "r²SCAN", "starting_structure": "an ordered model of a disordered alloy, made by putting other elements into a structure from the Materials Project or the Crystallography Open Database and relaxing it with the learned potential PET-OMat"}, "ground_state": {"method": "r²SCAN", "program": "dft", "energy_above_hull_meV_per_atom": 0, "magnetic_order": "none"}, "notes_on_the_results": {"notes": ["The DFT code found the electrons' ground state again for the spectrum, with its own PAW datasets, at the structure that an earlier build had relaxed. The spectrum's ε₁ includes, at each photon energy, the part from the empty bands above those that are summed, and from the atoms' cores where their datasets allow that.", "The mean ε₁ first rises through zero at 1.81 eV, but with an ε₂ of 4.2 that is too damped to count as a plasmon. With such a loss a zero counts only if its width is under a fifth of its energy, and this one's width is 0.45 eV. The lowest zero that is sharp, or has little loss, is the plasmon at 20.41 eV.", "Up to 8 eV, the mean ε₂ of the transitions between bands has local peaks of 15 at 3.3 eV and 21 at 5.9 eV. It is already over 1 at 0.3 eV, the lowest energy that is looked at, so no onset is given. A clear window, in which it stays under 1 just above the plasmon, is looked for only where the plasmon lies under 5 eV.", "Between 0.5 and 5 eV, a small sphere of it in water absorbs with its most prominent peak at 1.65 eV, where its cross-section for each volume is 46 μm² per μm³ and ε is −3.5 + 3.8i. The sphere's plasmon needs ε₁ near −3.5 and a small ε₂."]}, "run_times": {"this_property": ["r²SCAN single point with independent-particle optics (24 atoms, 6×6×6 k-mesh, 137 empty bands, k·p interpolation between the k-points): 19 s on 16 vCPUs (Intel Xeon)."]}}